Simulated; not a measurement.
{"formula": "CaBeB2O5", "space_group": "P2_1/c", "property": "large polarons", "method": {"name": "r²SCAN, by Fröhlich's model and Feynman's solution of it, from the band masses, the Born charges and the vibrations at Γ", "program": "dft", "known_error": "In our tests on six simple semiconductors and halides, the electrons' coupling lay within 20% of the value that follows from measurements in five (listed by Devreese, arXiv:cond-mat/0004497) and was half of it in CuCl (whose measured phonon we took from memory), and holes, edges of d or f bands and compounds of Pb, Bi or Po weren't tested."}, "notes": ["Masses are in electron masses, at the polar phonons' energy from each band edge, and α is the Fröhlich coupling. The model leaves out short-range forces, which can trap a carrier whatever its α.", "Here k is in the reciprocal vectors of the cell that is given.", "The remaining notes are on the crystal's structure and ground state.", "The gap in r²SCAN is typically 20 to 30% too narrow, by our tests."], "structure": {"cell": {"a": 5.183, "b": 3.73, "c": 17.171, "beta": 99.62}, "sites": [["Ca", "4e", 0.225, 0.1298, 0.4268], ["Be", "4e", 0.1055, 0.2498, 0.2109], ["B", "4e", 0.2955, 0.5187, 0.5954], ["B", "4e", 0.4032, 0.7336, 0.7874], ["O", "4e", 0.0753, 0.0854, 0.1236], ["O", "4e", 0.16, 0.5358, 0.783], ["O", "4e", 0.2886, 0.7326, 0.5316], ["O", "4e", 0.372, 0.0047, 0.7234], ["O", "4e", 0.4585, 0.6042, 0.3672]], "relaxed_in": "r²SCAN", "starting_structure": "a measured one from the Crystallography Open Database"}, "values": {"electron_frohlich_coupling": 3.33, "electron_polaron_binding_meV": 249, "electron_polaron_mass_m_e": 2.1, "hole_frohlich_coupling": null, "hole_polaron_binding_meV": null, "hole_polaron_mass_m_e": null, "mean_longitudinal_polar_phonon_meV": 71}, "ground_state": {"method": "r²SCAN", "program": "dft", "energy_above_hull_meV_per_atom": 0, "magnetic_order": "none"}, "notes_on_the_results": {"notes": ["ε∞ is 2.92 and ε₀ is 9.42, and 1/ε∞ − 1/ε₀, as a mean over directions, is 0.236. The longitudinal polar modes that screen most lie between 28 and 176 meV. One mean stands for them only roughly.", "Electrons, at Γ: the conductivity mass is 0.99, and α uses ⟨√m⟩² = 0.91. Summed over the polar modes, α is 3.33, and with a mean phonon of 71 meV the length √(ħ/2mω) is 7.7 Å. The polaron is bound by 249 meV, and its mass is 2.1.", "Holes, at a point near k = (0.41, 0.46, −0.35): the conductivity mass is 7.3, and α uses ⟨√m⟩² = 8.1, over 2 bands. Summed over the polar modes, α is 9.90, and with a mean phonon of 72 meV the length √(ħ/2mω) is 2.6 Å. The polaron is bound by 950 meV, and its mass is 870. The bands' mixing, which is left out, would make the polaron heavier. By direction and band, the masses run from about 2.4 to 20 or more, so one mass stands for them only roughly. The polaron's binding and mass are unsure, since so strongly coupled a carrier may well trap itself and hop, which a large polaron's model doesn't describe. None of these numbers for the holes counts as a value, since in r²SCAN another valley at Γ, or a flat stretch of the band, lies within 0.05 eV of their edge, and the model leaves that out.", "Each band within 0.12 eV of an edge is calculated out to 0.4 Å⁻¹ from it, and interpolated smoothly between the calculated directions. The conductivity mass is from the carriers' mean squared speed in those bands, by Boltzmann's weights. Their kT is set to two fifths of the phonons' energy, so that a parabolic band's current would be carried at that energy.", "For the coupling and the range of masses, a band is taken as a parabola in each direction, which understates α and the polaron's mass where it flattens further out. Where it doesn't reach the phonons' energy, the parabola is fitted where it comes nearest to that, and is rough. In the coupling, a split-off band counts by its Boltzmann factor at 300 K, or is left out if it's over 0.04 eV away and flat in some direction. A polaron's mass is the conductivity mass times the factor that Feynman's whole solution gives for the ellipsoid that best fits its band."]}, "run_times": {"this_property": ["r²SCAN DFPT Γ-point phonons, permittivity and Born charges with their ground state (36 atoms, 32 k-points, further k-points of its own for the field's response): 3.5 min on 16 vCPUs (Intel Xeon).", "r²SCAN single point with band energies, 2 runs (36 atoms, 32 k-points): 30 s (bands at 105 k-points) and 57 s (bands at 393 k-points) on 16 vCPUs (Intel Xeon).", "r²SCAN single point with band energies, 4 runs (36 atoms, 32 k-points): from 29 s (bands at 1 k-point) to 36 s (bands at 5 k-points) on 4 vCPUs (Intel Xeon), summing to 2.1 min.", "Together these used 88 vCPU-minutes."]}}